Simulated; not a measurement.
{"formula": "Sc2InN", "space_group": "Cmcm", "property": "optical response and colour of a metal", "method": {"name": "r²SCAN", "program": "dft", "known_error": "In our tests on 21 metals, its reflectance near 633 nm missed the measured one by 4 percentage points in the median, but by 19 to 28 in copper, TiN and AuAl₂, and in an earlier test by 38 in VN."}, "notes": ["The spectrum is that of independent particles, without local fields or spin–orbit coupling. The free electrons' damping isn't calculated, but taken as 0.1 eV. The transitions between bands are smeared by 0.1 eV, and their lifetimes, which would smooth peaks and dips, are left out.", "A reflectance is a flat surface's at normal incidence, and the colour is that of its mirror reflection in daylight. They and ε are means over polarisations. The film is free-standing and has that mean ε, and the sunlight is AM1.5G. The sphere is far smaller than the wavelength, and a value for a range is a mean over photon energy.", "These are the figures of the magnetic order that is given, and can change much with that order. The plasma energy and colour can be far off if the moments are false.", "The lowest plasmon is taken as the first energy at which ε₁ rises through zero with an ε₂ under 2, or under 5 if that zero is sharp. The strongest peak of energy loss can lie far higher. Over 8 eV ε₁ often grazes zero, so the plasmon can be many eV wide, and another zero could have counted. Its energy hasn't been tested against measurement."], "caution": "The crystal's structure or ground state is in some doubt; see the notes after the results.", "structure": {"cell": {"a": 3.265, "b": 18.291, "c": 4.515}, "sites": [["Sc", "4c", 0, 0.1202, 0.25], ["Sc", "4c", 0, 0.2862, 0.25], ["In", "4c", 0, 0.4538, 0.25], ["N", "4c", 0, 0.703, 0.25]], "relaxed_in": "r²SCAN", "starting_structure": "a calculated one from the Alexandria database"}, "values": {"unscreened_plasma_energy_of_free_electrons_eV": 3.56, "least_unscreened_plasma_energy_over_polarisations_eV": 2.54, "polarisation_of_plasmon_and_onset": "along a", "lowest_plasmon_eV": 12.92, "interband_onset_eV": null, "reflectance_percent": {"450 nm": 44, "550 nm": 43, "633 nm": 45, "650 nm": 46}, "permittivity_at_633_nm": {"ε1": 4.7, "ε2": 14}, "interband_ε2": {"0.5 eV": 19, "0.75 eV": 18, "1 eV": 18, "1.25 eV": 16, "1.5 eV": 14, "2 eV": 13, "3 eV": 14, "5 eV": 7.8}, "colour_CIELAB": {"L*": 72, "a*": 2, "b*": 0, "C*": 2}, "sunlight_absorbed_by_an_opaque_piece_percent": 52, "daylight_through_a_10_nm_film_percent": 33, "width_of_hyperbolic_range_eV": 0.0, "absorption_of_a_small_sphere_in_water_um2_per_um3": {"400 to 700 nm": 15, "700 to 1350 nm": 6.7}, "mean_interband_ε2_from_800_to_2500_nm": 17}, "ground_state": {"method": "r²SCAN", "program": "dft", "energy_above_hull_meV_per_atom": 80, "magnetic_order": "ferromagnetic", "kind_of_order_is_decided_in_this_method": false}, "notes_on_the_results": {"notes": ["The free electrons' plasma energy is 3.56 eV (5.0 along a, 2.5 along b and 2.6 along c). The plasmon is given for light polarised along a, where the crystal conducts best. That polarisation's ε₁ first rises through zero at 1.47 eV, but with an ε₂ of 12 that is too damped to count as a plasmon. The lowest zero that is sharp, or has little loss, is the plasmon at 12.92 eV.", "Up to 8 eV, the mean ε₂ of the transitions between bands has a local peak of 15 at 2.7 eV. For light polarised along a, the ε₂ of the transitions between bands is already over 1 at 0.3 eV, the lowest energy that is looked at, so no onset is given. A clear window, in which it stays under 1 just above the plasmon, is looked for only where the plasmon lies under 5 eV.", "At 633 nm, by axis, ε is −3.2 + 15i along a, 6.4 + 14i along b and 11 + 13i along c. Depending on the polarisation, it reflects 53% along a, 42% along b and 41% along c, a contrast of 13 points by the unrounded values.", "The absorption of a small sphere of it in water has no strong, clear peak between 0.5 and 5 eV, but rises to 66 μm² per μm³ by 5 eV. The sphere's plasmon needs ε₁ near −3.5 and a small ε₂.", "From 3.27 eV to 4.71 eV, ε₁ is negative for one polarisation and positive for another, and that is the widest of several such stretches. But to count as hyperbolic it has to be larger in size than ε₂ in both, and no such range is 0.05 eV wide. Within that stretch it comes nearest at 3.56 eV, where ε is 3.0 + 8.7i along a, 2.1 + 14i along b and −2.2 + 13i along c.", "The remaining notes are on the crystal's structure and ground state.", "The magnetic order is undecided, since a rougher run with opposed spins, which are slight within the atomic spheres, ended near or below parallel spins and wasn't followed up. DFT often gives a metal weak moments that the real one lacks, so this one's may not be real."]}, "run_times": {"this_property": ["r²SCAN single point with independent-particle optics (8 atoms, 640 k-points, 320-point k-mesh for the optics, 103 bands, k·p interpolation between the k-points, spin-polarised): 53 s on 16 vCPUs (AMD EPYC)."]}}